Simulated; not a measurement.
{"formula": "Cs3RbTc2O8", "space_group": "C2/m", "property": "effective masses", "method": {"name": "r²SCAN without spin–orbit coupling or phonons, as the bare bands' conductivity masses, averaged over each edge's carriers at 300 K", "program": "The DFT code and BoltzTraP2 26.3.1"}, "notes": ["A carrier's mass is the harmonic mean over directions.", "The distance to the next band is the least at one k-point, among the states within 0.1 eV of the edge.", "A density-of-states mass is that of one band with both spins which would hold as many carriers.", "The moments are held in their order, which a real crystal may have lost at 300 K. Another order, even of nearly the same energy, can halve or double a heavy mass.", "Coordinates of k are in the reciprocal axes of the conventional cell.", "The remaining notes are on the crystal's structure and ground state.", "r²SCAN can choose the wrong magnetic order, or give one to a crystal that really has none."], "caution": "Some of these results are doubtful; see the notes after them.", "structure": {"cell": {"a": 11.264, "b": 6.538, "c": 8.482, "beta": 90.3}, "sites": [["Cs", "2a", 0, 0, 0], ["Cs", "4i", 0.3344, 0, 0.3372], ["Rb", "2c", 0, 0, 0.5], ["Tc", "4i", 0.3324, 0, 0.7925], ["O", "4i", 0.1839, 0, 0.7197], ["O", "4i", 0.3238, 0, 0.998], ["O", "8j", 0.0933, 0.2851, 0.2881]], "relaxed_in": "r²SCAN", "starting_structure": "a calculated one from the Alexandria database"}, "values": {"electron_mass_mₑ": 3.5, "electron_masses_by_direction_mₑ": {"along b": 3.1, "at 9° from a": 3.2, "at 9° from the normal to the ab plane": 4.7}, "electron_density_of_states_mass_mₑ": 1.9, "effective_density_of_conduction_states_at_300_K_per_cm3": 6.5e+19, "conduction_bottom_at": "zone-boundary point k = (1, 0, 0)", "distance_to_the_next_conduction_band_of_its_spin_eV": 0.04, "distance_to_the_conduction_bottom_of_the_other_spin_eV": 0.4, "hole_mass_mₑ": 10, "hole_masses_by_direction_mₑ": {"along b": 6.2, "along a": 8.6, "along c": 44}, "hole_density_of_states_mass_mₑ": 5.8, "effective_density_of_valence_states_at_300_K_per_cm3": 3.5e+20, "valence_top_at": "zone-boundary point k = (1, 0, −0.5)", "distance_to_the_next_valence_band_of_its_spin_eV": 0.02, "distance_to_the_valence_top_of_the_other_spin_eV": "over 3"}, "ground_state": {"method": "r²SCAN", "program": "dft", "energy_above_hull_meV_per_atom": 7, "magnetic_order": "ferromagnetic", "kind_of_order_is_decided_in_this_method": false}, "notes_on_the_results": {"notes": ["Holes, whose edge lies at the zone-boundary point k = (1, 0, −0.5): 6.25 mₑ along b, 8.62 along a and 44.3 along c, with a harmonic mean of 10.0. Their density-of-states mass, that of one band with both spins which would hold as many carriers as all their valleys do, is 5.79 mₑ. At the edge's own wavevector, the next band of its spin lies 0.04 eV lower. Among the states within 0.1 eV of the edge, that vertical distance falls to about 0.02 eV. The other spin's edge lies about 3.40 eV lower.", "The gap of these bands, 0.16 eV, is well under HSE06's, 1.56, but HSE06 can overstate the gaps of such compounds, so either may be the nearer.", "The real crystal may be a metal, without these band edges.", "The remaining notes are on the crystal's structure and ground state.", "The crystal's relaxation began in space group P-3m1 with 14 atoms in the primitive cell, and didn't keep that symmetry.", "The magnetic order is undecided, since the lowest states are too close to rank with confidence.", "Without a U, the gap in r²SCAN of a compound with moments on an open d shell can be several times too narrow."], "on_the_method": {"known_error": "We have no test on magnets or on bands as narrow as its electrons' and holes', whose masses depend strongly on the functional, and whose real carriers often hop as small polarons."}}, "run_times": {"this_property": ["r²SCAN single point with band energies, 5 runs (14 atoms, 144 k-points, spin-polarised): from 15 s (bands at 53 k-points) to 2.1 min (bands at 320 k-points) on 16 vCPUs (Intel Xeon), summing to 4.5 min.", "BoltzTraP2, band interpolation and Boltzmann transport (14 atoms, 5 bands, 272 irreducible k-points): 5 s on 4 vCPUs (Intel Xeon).", "Together these used 72 vCPU-minutes."]}}